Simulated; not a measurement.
{"formula": "KCaP3O9", "space_group": "P-6c2", "property": "Seebeck coefficient against doping and temperature", "of": {"carriers": "holes"}, "method": {"name": "Boltzmann equation at a constant relaxation time, on r²SCAN's bands with spin–orbit coupling", "program": "The DFT code and BoltzTraP2 26.3.1", "known_error": "In our only tests with gaps over 1 eV in r²SCAN, on three oxides and TiCoSb, whose gaps reach 2.2 eV, it fell short of all 14 measured coefficients, typically by a third. Our checks add no k-points between the lines that a note describes, so a value can occasionally be off by several times what they show, above all where many bands cross near an edge, as in a supercell."}, "notes": ["Each mass is that of one parabolic band with as many holes and the same conductivity or Seebeck coefficient.", "The values without an axis are for grains of all orientations side by side.", "While one sign of carrier conducts, the coefficient depends on how the relaxation time changes with energy, and not on its length. The second set of values has scattering in proportion to the density of states, which in doped crystals missed measurements by more, nearly always falling short, and sometimes had the wrong sign.", "Doping only moves the Fermi level in the static crystal's bands, which is crude at 10²¹ per cm³. Phonon drag and polarons are left out, and whether the crystal can be so doped or so heated isn't calculated.", "The remaining notes are on the crystal's structure and ground state.", "The gap in r²SCAN is typically 20 to 30% too narrow, by our tests."], "caution": "Some of these results are doubtful; see the notes after them.", "structure": {"cell": {"a": 6.813, "c": 10.429}, "sites": [["K", "2a", 0, 0, 0], ["Ca", "2c", "1/3", "2/3", 0], ["P", "6k", 0.4352, 0.0641, 0.25], ["O", "6k", 0.4402, 0.3016, 0.25], ["O", "12l", 0.0541, 0.3845, 0.1275]], "relaxed_in": "r²SCAN", "starting_structure": "a measured one from the Crystallography Open Database"}, "values": {"net_doping_per_cm3": [1e+18, 1e+19, 1e+20, 1e+21], "seebeck_coefficient_microvolt_per_K": {"300 K": [722, 524, 325, 124], "600 K": [768, 569, 370, 170], "900 K": [795, 596, 398, 198]}, "seebeck_coefficient_with_scattering_by_density_of_states_microvolt_per_K": {"300 K": [725, 526, 328, null], "600 K": [759, 560, 361, 156], "900 K": [779, 580, 381, 178]}, "seebeck_coefficient_by_axis_microvolt_per_K": {"a": {"300 K": [711, 512, 313, 109], "600 K": [755, 556, 358, 157], "900 K": [788, 590, 391, 193]}, "c": {"300 K": [725, 527, 328, 128], "600 K": [771, 572, 374, 173], "900 K": [796, 598, 399, 199]}}, "conductivity_over_relaxation_time_1e18_per_ohm_m_s": {"300 K": [0.0063, 0.063, 0.63, 5.9], "600 K": [0.0051, 0.051, 0.51, 4.7], "900 K": [0.0038, 0.038, 0.38, 3.5]}, "conductivity_over_relaxation_time_by_axis_1e18_per_ohm_m_s": {"a": {"300 K": [0.0022, 0.022, 0.22, 1.9], "600 K": [0.0016, 0.016, 0.16, 1.4], "900 K": [0.0011, 0.011, 0.11, 1.0]}, "c": {"300 K": [0.015, 0.15, 1.4, 14], "600 K": [0.012, 0.12, 1.2, 11], "900 K": [0.0093, 0.093, 0.92, 8.5]}}, "fermi_level_below_the_valence_band_top_eV": {"300 K": [-0.17, -0.11, -0.04, 0.03], "600 K": [-0.37, -0.25, -0.13, 0.0], "900 K": [-0.6, -0.42, -0.24, -0.05]}, "conductivity_mass_in_electron_masses": {"300 K": [4.5, 4.5, 4.5, 4.8], "600 K": [5.5, 5.5, 5.6, 6.0], "900 K": [7.3, 7.3, 7.4, 8.1]}, "seebeck_mass_in_electron_masses": {"300 K": [5.9, 5.9, 5.8, 4.7], "600 K": [4.2, 4.2, 4.1, 3.7], "900 K": [3.4, 3.4, 3.4, 3.1]}, "highest_power_factor_over_relaxation_time_1e10_W_per_m_K2_s": {"300 K": 10, "600 K": 14, "900 K": 14}, "doping_at_that_power_factor_per_cm3": {"300 K": 5e+20, "600 K": 8e+20, "900 K": 1e+21}, "seebeck_coefficient_at_that_power_factor_microvolt_per_K": {"300 K": 181, "600 K": 190, "900 K": 198}, "gap_of_these_bands_eV": 5.86}, "ground_state": {"method": "r²SCAN", "program": "dft", "energy_above_hull_meV_per_atom": 1, "magnetic_order": "none"}, "notes_on_the_results": {"notes": ["The bands have a gap of 5.86 eV, against a gap of 5.86 eV without spin–orbit coupling.", "Within 0.3 eV of their top, the valence bands have maxima at K (one valley), at K (2 valleys, in one spin–orbit branch, 0.16 eV lower), at L (one valley, in one spin–orbit branch, 0.16 eV lower), at K (2 valleys, in one spin–orbit branch, 0.17 eV lower) and further off at other points. Valleys with a barrier of under 15 meV between them count as one. Where the coupling parts the spins, a valley that is named for a point may lie beside it. Where two bands cross, the interpolation can make the crossing look like a valley.", "The sums count the calculated bands' states within 1.2 eV of the band edges, with BoltzTraP2's limit on the Fermi function's argument (fd._FD_XMAX) set to 60. For the second set, our script finds the mean squared velocity at each energy in bins of 0.005 meV, on up to eight randomly shifted k-meshes.", "BoltzTraP2 interpolated the bands from 171 k-points that symmetry leaves distinct, and misses further points near the edges by about 1 meV. The crystal's lattice planes lie up to 10.4 Å apart, so each k-point near a band edge was put on a line of 16 across the zone, at right angles to those planes. As a check, the sums were repeated with lines of half as many, and with a Fourier series that is smoother from one line to the next, each time with other random shifts. That changes the given tables of Seebeck coefficients and conductivities by 4% or less, with a coefficient's size taken as at least 86 μV/K and at most 500. Any that it changes by over 5%, or doesn't give, is null, as is an axis's coefficient wherever its conductivity is. So is any mass or power factor that rests on one, or itself changes by over 10%, or whose best doping isn't settled.", "The highest power factor is sought among the dopings of 10¹⁷ to 10²¹ per cm³ that give the coefficient the carriers' own sign, and leave the Fermi level within 0.5 eV of the gap. At 900 K it is still rising at one of those limits."]}, "run_times": {"this_property": ["r²SCAN+SOC single point with band energies, 2 runs (28 atoms, 48 k-points): 36 s (bands at 21 k-points) and 2.3 min (bands at 76 k-points) on 16 vCPUs.", "r²SCAN+SOC single point with band energies (28 atoms, 48 k-points, bands at 120 k-points): 11 min on 16 vCPUs (Intel Xeon).", "BoltzTraP2, band interpolation and Boltzmann transport, 3 runs (28 atoms, 24 bands): from 12 s to 14 s (both of those: 171 irreducible k-points) on 4 vCPUs (AMD EPYC), summing to 40 s.", "BoltzTraP2, band interpolation and search for valleys (28 atoms, 24 bands, 57 irreducible k-points): 2 s on 4 vCPUs (AMD EPYC).", "Together these used 3.7 vCPU-hours."]}}